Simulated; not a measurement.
{"formula": "AgMg5O6", "space_group": "C2/m", "property": "magnetic ground state among collinear orders", "method": {"name": "r²SCAN", "program": "dft", "known_error": "On insulators without a U in our tests, it told rightly whether a magnet has a net moment or is an antiferromagnet in 124 of 135, missed measured ordered moments by 0.4 μB on average, and gave an order to 9 of 22 that really have none. Its competing phases and elements may have used any of our builds. Put on one zero, their energies agreed within 0.13 meV per atom in nine of ten, but about one magnetic run in fifty ended in another state."}, "notes": ["The moments are spins alone, and a site's is that within a sphere whose radius is about 0.4 of its atom's shortest bond.", "A label such as O2 counts that element's sites, in the structure's order."], "caution": "Some of these results are doubtful; see the notes after them.", "structure": {"cell": {"a": 5.367, "b": 8.988, "c": 5.362, "beta": 112.58}, "sites": [["Ag", "2a", 0, 0, 0], ["Mg", "2d", 0, 0.5, 0.5], ["Mg", "4g", 0, 0.3361, 0], ["Mg", "4h", 0, 0.162, 0.5], ["O", "4i", 0.2742, 0, 0.7247], ["O", "8j", 0.2441, 0.3245, 0.7467]], "relaxed_in": "r²SCAN", "starting_structure": "a calculated one from the Alexandria database"}, "values": {"magnetic_order": "antiferromagnetic", "kind_of_order_is_decided_in_this_method": true, "net_moment_μB_per_formula_unit": 0.0, "site_moments_μB": {"Ag": [0.43, -0.43], "O2": [0.12, -0.12]}, "list_of_orders": [{"order": "the ground state's order (spins opposed in none of the Ag–Ag pairs at 5.23 Å and half at 5.36 Å)", "energy_meV_per_magnetic_atom": -15.5}, {"order": "spins opposed in half of the Ag–Ag pairs at 5.23 Å and half at 5.36 Å", "energy_meV_per_magnetic_atom": -15.3}, {"order": "spins opposed in all of the Ag–Ag pairs at 5.23 Å and half at 5.36 Å", "energy_meV_per_magnetic_atom": -13.3}, {"order": "spins opposed in half of the Ag–Ag pairs at 5.23 Å and all at 5.36 Å", "energy_meV_per_magnetic_atom": -1.0}, {"order": "parallel spins", "energy_meV_per_magnetic_atom": 0}]}, "ground_state": {"method": "r²SCAN", "program": "dft", "energy_above_hull_meV_per_atom": 86}, "notes_on_the_results": {"notes": ["By their coarse meshes of k-points, the list's energies can be several meV off.", "Spins are parallel out to 5.23 Å, and opposed in half of the Ag–Ag pairs at 5.36 Å and in all at 5.95 Å. The spins form alternating (001) layers, 5.0 Å apart.", "This is the lowest state found from seven collinear starts. The list's distances and energies, per Ag, are from rougher runs with fewer k-points, on the structure relaxed from parallel spins. With the two compared states relaxed and with the full k-points, this state lies 15.7 meV per Ag below parallel spins. The list leaves out further states, from +0.4 up.", "Without a U, the gap in r²SCAN of a compound with moments on an open d shell can be several times too narrow."]}}